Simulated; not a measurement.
{"property": "core-level binding energies and their shifts (XPS)", "surface": "bare Co(0001)", "species": "NF3 (nitrogen trifluoride), after a reaction on the surface. It is split into N (bonded to the surface's Co) and 3 × F (bonded to the surface's Co). Within the adsorbate 3 F–N bonds opened.", "structure_from": "r²SCAN+rVV10 in our DFT code relaxed it, after a search with a learned potential. That search was for the whole adsorbate and met this product on the way, so other products may lie lower, and the barrier to it wasn't calculated. In that functional it lies at -9.04 eV from the clean slab and the free adsorbate.", "series": ["Core levels of the products of the adsorption of fluorinating gases on bare Co(0001), changing the gas", "Core levels of the products of the adsorption of the compounds MF3 on bare Co(0001), changing the central atom M", "Core levels of the products of the adsorption of NF3 on the close-packed faces of bare metals, changing the metal", "Core levels of the products of the adsorption of NF3 on the metals, nitrides and oxides that meet in selective deposition, changing the surface"], "slab": "The slab was cut from the bulk crystal, with 4 atomic layers. The lowest 2 are held at the bulk's places. Here its cell has 64 Co, N and 3 F in all, on 0.84 nm², which makes 1.19 of the added species per nm².", "definition": "A binding energy is the energy that takes one electron out of that atom's core shell, with the other electrons relaxed and the nuclei held, as in the main line of an X-ray photoelectron spectrum (XPS). It counts from the Fermi level. For a shift from a gas, the clean face's work function is added. A shift is this line less the other, so that a positive one is a higher binding energy. Its initial-state part is the change in the depth of the shell's Kohn–Sham level without a hole, and its final-state part is the rest, which is negative where the hole is better screened. Satellites, multiplets and vibrations are left out.", "method": "Plane-wave PAW DFT in VASP 6.6.1, in r²SCAN, RPBE and PBEsol, all on that one structure, with a cutoff of 450 eV, real-space projectors, Gaussian smearing of 0.15 eV, a shifted 3×3 mesh, and the Coulomb kernel cut off across the vacuum. The PAW files are Co, N_GW and F. Each energy is the difference of two self-consistent total energies, with and without the hole (ΔSCF). The hole is spherical and has no spin, and the rest of the core is frozen. The runs are spin-polarised, with a free moment. The electron goes to the Fermi level. Our own classical correction, for a charge and its mirror image with the calculated dipole, takes out the repulsion of the hole's periodic images. Charges are Bader's, from critic2, and count the hole's own. They're only a rough guide to a shift, since a hole makes its atom's basin swell, and the border between two atoms of one element moves easily. So a species' gain of Bader electrons overstates what the hole draws from the slab, most of all where its atom is bonded to the surface. A bond here is a distance within about 0.4 Å of the sum of two covalent radii.", "scale": "The calculation gives only differences, so each functional is made to match one measured line of each element, which no shift depends on: F 1s at 694.31 eV in HF gas (as given by Beach, 1985); N 1s at 405.52 eV in NH3 gas (as given by Jana and Herbert, 2023); Co 2p3/2 at 778.06 eV from the Fermi level in CoTe₂ (as given by Shelke et al., 2025).", "known_errors": "Our lab check was on faces of metals, clean and with atoms or small molecules. r²SCAN missed 19 measured shifts of the substrate's own top atoms by 0.07 eV on average, or 20% of their mean size (RPBE by 0.06 eV and PBEsol by 0.06 eV), and by 0.1 at most, and had the right sign in 15 of the 15 of 0.2 eV or more. It missed 34 binding energies by 0.20 eV on average, or 0.05% (RPBE by 0.26 eV and PBEsol by 0.27 eV), and by 0.7 at most. In a change of those from one species or surface to another it missed by 0.29 eV, or 23% of the changes' mean size. That met our own marks. It had no case like this one, with such a species on this sort of substrate, so these values' errors may be larger. The scale of Co is set in a metallic crystal, and carries over to other materials less well. On such scales r²SCAN's binding energies of gases were off from measurements by -0.1 to +0.1 eV for Sn, -1.2 to -0.3 eV for Ti, -1.1 to -0.3 eV for Cr, +0.3 to +0.4 eV for Fe and +0.2 to +0.9 eV for Co (at most 0.3%), and no other element was tested. A distance between such a line and another element's has that error too, and shifts between like compounds should be surer. On the molecules by which we chose the PAW files, r²SCAN's shifts differed on average from those of all-electron PySCF, whose whole core relaxes, by 0.03 eV for F (3%; 8 molecules; 0.01 eV in the final-state part alone), 0.04 eV for N (1%; 8 molecules; 0.02 eV in the final-state part alone) and 0.04 eV for Co (5%; 2 molecules; 0.17 eV in the final-state part alone). In tests on Al, Cu or Ru, a line moved by 0.02 eV on average and 0.07 at most with the holes twice as far apart, at the same coverage (6 holes, in PBEsol); by 0.01 eV on average and 0.02 at most with a finer k-mesh (6 holes, in PBEsol); by 0.04 eV on average and 0.14 at most with a cutoff of 600 eV and exact projectors (6 holes, in r²SCAN). At the top of a tall species the holes' distance moved one by 0.11 eV. No thicker slab of a metal was tested. No shift of a surface species from a free molecule was checked against measurements, and such a one also has the error of the face's vacuum level. The lines are for this coverage, and include the field of the species in the other cells. In three PBEsol tests outside metals, a quarter of the coverage moved a line by 0.14 to 0.37 eV, or 14 to 27% of the species' change to the vacuum level. A line also depends on its structure: bonds 0.02 Å shorter moved one molecule's Hf 4f by 0.22 eV.", "substrate": {"about": "Its own lines are of a hole in a supercell of 36 atoms of the bulk crystal, at the slab's calculated lattice. The scales' crystals have lattices of their own, so even a pure metal's line can differ a little from the one that sets its scale.", "binding_energy_eV": {"Co 2p3/2": {"r²SCAN": 778.42, "RPBE": 778.29, "PBEsol": 778.35}}, "clean_face's_work_function_eV": {"r²SCAN": 5.01, "RPBE": 4.78, "PBEsol": 5.1}, "work_function_with_the_species_in_r²SCAN_eV": 5.52}, "lines": [{"line": "F 1s", "atom": "F1", "which_is": "F, bonded to 3 Co of the surface", "atoms_like_it_with_itself": 3, "bond_lengths_ang": {"surface Co": [2.01, 2.02, 2.05]}, "height_over_the_clean_face's_outermost_heavy_atom_ang": 1.5, "binding_energy_eV": {"r²SCAN": 683.78, "RPBE": 683.72, "PBEsol": 683.82}, "shifts": [{"from": "free NF3's F bonded to N", "eV": {"r²SCAN": -6.0, "RPBE": -6.09, "PBEsol": -5.85}, "initial-state_part_in_r²SCAN_eV": -2.2, "final-state_part_in_r²SCAN_eV": -3.8}], "in_r²SCAN": {"bader_charge_without_and_with_the_hole_e": [-0.69, -0.05], "species'_gain_of_bader_electrons_with_the_hole": 0.41, "range_of_the_like_atoms'_initial-state_shifts_from_this_one_eV": [0.0, 0.1], "correction_for_the_hole's_images_already_included_eV": -0.01}}, {"line": "N 1s", "atom": "N2", "which_is": "N, bonded to 3 Co of the surface", "atoms_like_it_with_itself": 1, "bond_lengths_ang": {"surface Co": [1.76, 1.76, 1.86]}, "height_over_the_clean_face's_outermost_heavy_atom_ang": 1.1, "binding_energy_eV": {"r²SCAN": 396.23, "RPBE": 396.52, "PBEsol": 396.79}, "shifts": [{"from": "free NF3's N bonded to 3 F", "eV": {"r²SCAN": -12.97, "RPBE": -12.58, "PBEsol": -12.24}, "initial-state_part_in_r²SCAN_eV": -6.79, "final-state_part_in_r²SCAN_eV": -6.18}], "in_r²SCAN": {"bader_charge_without_and_with_the_hole_e": [-0.93, -1.01], "species'_gain_of_bader_electrons_with_the_hole": 1.08, "moment_without_and_with_the_hole_muB": [0.1, 0.25], "correction_for_the_hole's_images_already_included_eV": 0.0}}, {"line": "Co 2p3/2", "atom": "Co3", "which_is": "surface Co bonded to 9 Co, and to N and F of the species", "atoms_like_it_with_itself": 1, "bond_lengths_ang": {"Co": "2.45 to 2.65", "species N": [1.86], "species F": [2.04]}, "height_over_the_clean_face's_outermost_heavy_atom_ang": 0.3, "doubt": "The atom has a moment, so its measured line is split by the hole's spin, and this is only about the mean of those parts.", "binding_energy_eV": {"r²SCAN": 778.38, "RPBE": 778.11, "PBEsol": 778.16}, "shifts": [{"from": "the substrate's own line", "eV": {"r²SCAN": -0.03, "RPBE": -0.18, "PBEsol": -0.19}, "initial-state_part_in_r²SCAN_eV": 0.1, "final-state_part_in_r²SCAN_eV": -0.13}], "in_r²SCAN": {"bader_charge_without_and_with_the_hole_e": [0.46, 0.27], "moment_without_and_with_the_hole_muB": [1.9, 0.3], "correction_for_the_hole's_images_already_included_eV": 0.0}}, {"line": "Co 2p3/2", "atom": "Co4", "which_is": "surface Co bonded to 9 Co, and to 2 F of the species", "atoms_like_it_with_itself": 1, "bond_lengths_ang": {"Co": "2.48 to 2.57", "species F": [2.05, 2.05]}, "height_over_the_clean_face's_outermost_heavy_atom_ang": 0.2, "doubt": "The atom has a moment, so its measured line is split by the hole's spin, and this is only about the mean of those parts.", "binding_energy_eV": {"r²SCAN": 778.29, "RPBE": 778.0, "PBEsol": 778.05}, "shifts": [{"from": "the substrate's own line", "eV": {"r²SCAN": -0.13, "RPBE": -0.29, "PBEsol": -0.3}, "initial-state_part_in_r²SCAN_eV": -0.17, "final-state_part_in_r²SCAN_eV": 0.04}], "in_r²SCAN": {"bader_charge_without_and_with_the_hole_e": [0.5, 0.3], "moment_without_and_with_the_hole_muB": [2.12, 0.68], "correction_for_the_hole's_images_already_included_eV": 0.0}}, {"line": "Co 2p3/2", "atom": "Co5", "which_is": "surface Co bonded to 9 Co, and to F of the species", "atoms_like_it_with_itself": 6, "bond_lengths_ang": {"Co": "2.40 to 2.57", "species F": [2.01]}, "height_over_the_clean_face's_outermost_heavy_atom_ang": 0.0, "doubt": "The atom has a moment, so its measured line is split by the hole's spin, and this is only about the mean of those parts.", "binding_energy_eV": {"r²SCAN": 778.38, "RPBE": 778.13, "PBEsol": 778.18}, "shifts": [{"from": "the substrate's own line", "eV": {"r²SCAN": -0.04, "RPBE": -0.16, "PBEsol": -0.17}, "initial-state_part_in_r²SCAN_eV": -0.07, "final-state_part_in_r²SCAN_eV": 0.03}], "in_r²SCAN": {"bader_charge_without_and_with_the_hole_e": [0.2, 0.06], "moment_without_and_with_the_hole_muB": [1.96, 0.61], "range_of_the_like_atoms'_initial-state_shifts_from_this_one_eV": [-0.02, 0.03], "correction_for_the_hole's_images_already_included_eV": 0.0}}, {"line": "Co 2p3/2", "atom": "Co6", "which_is": "surface Co bonded to 9 Co, and to N of the species", "atoms_like_it_with_itself": 2, "bond_lengths_ang": {"Co": "2.37 to 2.70", "species N": [1.76]}, "height_over_the_clean_face's_outermost_heavy_atom_ang": 0.0, "doubt": "The atom has a moment, so its measured line is split by the hole's spin, and this is only about the mean of those parts.", "binding_energy_eV": {"r²SCAN": 778.6, "RPBE": 778.47, "PBEsol": 778.52}, "shifts": [{"from": "the substrate's own line", "eV": {"r²SCAN": 0.18, "RPBE": 0.18, "PBEsol": 0.17}, "initial-state_part_in_r²SCAN_eV": 0.17, "final-state_part_in_r²SCAN_eV": 0.01}], "in_r²SCAN": {"bader_charge_without_and_with_the_hole_e": [0.18, 0.06], "moment_without_and_with_the_hole_muB": [1.55, 0.28], "correction_for_the_hole's_images_already_included_eV": 0.0}}], "agreement_of_the_functionals": {"shifts_whose_sign_they_agree_on": 4, "shifts_whose_sign_they_disagree_on": 0, "other_shifts_within_0.1_eV_of_zero_in_one_or_more": 2, "their_mean_span": "0.24 eV, or 7% of the shifts' mean size"}, "clean_face's_top_atoms'_binding_energies_in_r²SCAN_eV": ["Co bonded to 9 Co, 0.0 Å deep: 778.28", "Co bonded to 12 Co, 1.9 Å deep: 778.47"], "structure": {"about": "In Å, with z along the outward normal. The atoms with lines are numbered, and the rest of the species and the slab's nearest atoms follow.", "cell_ang": [[9.853, 0.0, 0.0], [-4.927, 8.533, 0.0], [0.0, 0.0, 18.0]], "atoms": ["F1 0.00 0.00 0.00", "N2 -2.15 2.83 -0.36", "Co3 -3.60 3.67 -1.18", "Co4 -0.04 1.61 -1.26", "Co5 2.52 1.58 -1.44", "Co6 -1.17 3.82 -1.43", "F 1.38 2.38 0.00", "F -5.02 4.49 0.04", "Co -2.52 1.48 -1.43", "Co 1.27 -0.59 -1.44", "Co -6.14 3.71 -1.44", "Co -4.91 5.85 -1.44", "Co -1.27 -0.59 -1.45", "Co 1.26 3.78 -1.45", "Co 0.02 5.87 -1.52", "Co 3.69 2.29 -3.41", "Co 4.92 1.53 -1.52", "Co -2.47 4.42 -3.37", "Co 2.46 0.17 -3.40", "Co 0.03 4.42 -3.44", "Co -2.42 5.89 -1.52", "Co 3.70 -0.55 -1.52", "Co 1.22 2.28 -3.37", "Co -1.21 2.29 -3.36", "Co 0.01 0.18 -3.37", "Co -3.69 2.31 -3.37", "Co -4.90 4.42 -3.37", "Co 2.45 5.86 -1.53", "Co -1.22 6.56 -3.44", "Co 4.94 0.16 -3.44", "Co 2.49 4.41 -3.40", "Co -2.44 0.15 -3.44"]}, "run_times": ["the ground state of a slab in VASP, in PBEsol and then RPBE and then r²SCAN (68 atoms): 5,479 s on 16 vCPUs (AMD EPYC).", "a core hole of a slab in VASP, in PBEsol and then RPBE and then r²SCAN, 6 runs (68 atoms): 3,409 to 5,831 s each on 16 vCPUs (AMD EPYC, Intel Xeon)."]}